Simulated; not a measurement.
{"formula": "La2YRh2", "space_group": "P4/mbm", "property": "plasma frequency and Fermi velocity", "method": {"name": "r²SCAN", "program": "The DFT code and BoltzTraP2 26.3.1", "known_error": "In our tests on 28 metals, its plasma frequencies missed the measured ones by 13% in the median and were mostly too high, most of all in the magnets Fe and FeSn, at 1.7 and 2.6 times the measured."}, "notes": ["BoltzTraP2 interpolated the bands from 560 irreducible k-points. The sums over the Fermi surface are at 300 K, without spin–orbit coupling. The plasma frequency is Drude's, unscreened. All electrons are taken to have one mean free path λ, which isn't calculated. Correlations that make electrons heavier are left out."], "values": {"plasma_frequency_eV": 2.63, "rms_fermi_velocity_1e5_m_per_s": 2.71, "resistivity_times_mean_free_path_1e-16_ohm_m2": 21.2, "lowest_plasma_frequency_eV": 2.5, "highest_plasma_frequency_eV": 2.69, "resistivity_times_mean_free_path_along_best_axis_1e-16_ohm_m2": 20.4, "resistivity_times_mean_free_path_along_worst_axis_1e-16_ohm_m2": 23.0}, "structure": {"cell": {"a": 7.796, "c": 4.139}, "sites": [["La", "4g", 0.1602, 0.6602, 0], ["Y", "2b", 0, 0, 0.5], ["Rh", "4h", 0.3517, 0.8517, 0.5]], "relaxed_in": "r²SCAN", "starting_structure": "a calculated one from the Alexandria database"}, "ground_state": {"method": "r²SCAN", "program": "dft", "energy_above_hull_meV_per_atom": 77, "magnetic_order": "none"}, "notes_on_the_results": {"notes": ["The plasma frequency is 2.69 eV in the ab plane and 2.50 along c, with a root mean square of 2.63. On their own k-mesh, these sums have 0.91 states per eV and atom at the Fermi level.", "The resistivity times λ is 20.4 × 10⁻¹⁶ Ω m² in the ab plane and 23.0 along c, with a harmonic mean of 21.2."]}, "run_times": {"this_property": ["r²SCAN single point with band energies (10 atoms, 180 k-points, bands at 42 k-points): 26 s on 4 vCPUs (AMD EPYC).", "r²SCAN single point with band energies, 6 runs (10 atoms, 180 k-points): from 13 s (bands at 96 k-points) to 27 s (bands at 320 k-points) on 16 vCPUs, summing to 1.8 min.", "BoltzTraP2, band interpolation and Boltzmann transport, 4 runs (10 atoms, 7 bands): from 3 s (42 irreducible k-points) to 5 s (560 irreducible k-points) on 4 vCPUs (AMD EPYC), summing to 15 s.", "Together these used 32 vCPU-minutes."]}}